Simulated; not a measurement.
{"formula": "Sr2In2Ga", "space_group": "C2/m", "property": "relaxed structure and formation energy", "method": {"name": "r²SCAN", "program": "dft", "known_error": "On alloys and other crystals with few anions or none in our tests, it missed measured formation enthalpies by 0.05 eV per atom and volumes by 1.5% on average. Its competing phases and elements may have used any of our builds. Put on one zero, their energies agreed within 0.13 meV per atom in nine of ten, but about one magnetic run in fifty ended in another state."}, "notes": ["A learned potential took the relaxation's first steps, and DFT finished it. No distortion of lower symmetry was looked for, except any that an order of spins or orbitals brings, so the crystal may be unstable against one.", "The hull is built from a list of measured and predicted phases of these elements, in the same method. Most of those were relaxed by a learned potential and then loosely by DFT, which in a few left the potential's cell as it was.", "The states at the Fermi level are averaged over about 0.1 eV.", "A label such as Sr1 counts that element's sites, in the structure's order.", "The formation energy is relative to fcc Sr (ferromagnetic in r²SCAN, unlike the real metal; the moments lower that metal by about 8 meV per Sr atom), tetragonal In and α-Ga.", "Our list of phases has no other structure of this formula, so none was compared."], "values": {"formation_energy_eV_per_atom": -0.563, "energy_above_hull_meV_per_atom": 30, "cohesive_energy_eV_per_atom": 2.81, "band_gap_eV": 0.0, "states_at_fermi_level_per_eV_per_atom": 0.34, "unenhanced_sommerfeld_coefficient_mJ_per_K2_per_mol_of_atoms": 0.8, "density_g_per_cm3": 5.2, "volume_Å3_per_atom": 30.31, "magnetic_order": "none", "dimensions_of_bonding": 3, "is_polar": false, "nearest_neighbours_Å": {"In–Ga": 2.83, "Sr–In": 3.39}, "neighbours": {"Sr1": "7 In at 3.39 to 3.68 Å, 4 Ga (2 at 3.40, 1 at 3.53 and 1 at 3.84 Å) and 4 Sr (1 at 4.07, 1 at 4.14 and 2 at 4.21 Å)", "Sr2": "6 In at 3.45 to 3.57 Å, 2 Ga at 3.52 Å and 6 Sr at 4.07 to 4.34 Å", "In1": "3 Ga (2 at 2.83 and 1 at 2.94 Å), 1 In at 3.31 Å and 6 Sr at 3.39 to 3.68 Å", "In2": "1 Ga at 2.84 Å, 1 In at 3.04 Å (Ga–In–In 112°) and 7 Sr (3 at 3.45, 2 at 3.46 and 2 at 3.50 Å)", "Ga": "4 In (2 at 2.83, 1 at 2.84 and 1 at 2.94 Å) and 6 Sr at 3.40 to 3.84 Å"}, "lowest_mixture_of_other_formulas": [{"formula": "SrIn", "space_group": "Fdd2", "share_of_atoms": 0.4, "formation_energy_eV_per_atom": -0.564, "structure_is_from": "the Materials Project"}, {"formula": "SrGa2", "space_group": "P6/mmm", "share_of_atoms": 0.3, "formation_energy_eV_per_atom": -0.602, "structure_is_from": "the Materials Project"}, {"formula": "SrIn2", "space_group": "P6_3/mmc", "share_of_atoms": 0.3, "formation_energy_eV_per_atom": -0.621, "structure_is_from": "the Materials Project"}], "energy_above_that_mixture_meV_per_atom": 30}, "structure": {"cell": {"a": 11.916, "b": 4.756, "c": 12.03, "beta": 117.22}, "sites": [["Sr", "4i", 0.0056, 0, 0.3336], ["Sr", "4i", 0.1893, 0, 0.1135], ["In", "4i", 0.3452, 0, 0.4474], ["In", "4i", 0.4798, 0, 0.1159], ["Ga", "4i", 0.2882, 0, 0.661]], "relaxed_in": "r²SCAN", "before_relaxation": {"source": "a calculated one from the Alexandria database", "space_group": "C2/m", "cell": {"a": 11.983, "b": 4.796, "c": 12.094, "beta": 117.08}, "sites": [["Sr", "4i", 0.0052, 0, 0.3328], ["Sr", "4i", 0.1888, 0, 0.1129], ["In", "4i", 0.3465, 0, 0.4471], ["In", "4i", 0.4778, 0, 0.1154], ["Ga", "4i", 0.2874, 0, 0.6612]]}}, "notes_on_the_results": {"notes": ["No moments survive from a start with parallel spins."]}, "run_times": {"relaxation_and_ground_state": ["The learned potential PET-MAD, first guess at the structure, which DFT may not use (10 atoms): 16 s on 4 vCPUs (AMD EPYC).", "r²SCAN single point, 2 runs (10 atoms): 13 s (120 k-points, light settings) and 15 s (40 k-points, spin-polarised) on 4 vCPUs (AMD EPYC).", "r²SCAN single point, 2 runs (10 atoms): 11 s (120 k-points, spin-polarised, light settings) and 16 s (405 k-points) on 16 vCPUs (AMD EPYC).", "r²SCAN relaxation (10 atoms, 128 k-points, 5 steps): 13 s on 16 vCPUs (AMD EPYC).", "r²SCAN single point with band energies (10 atoms, 192 k-points, bands at 241 k-points): 16 s on 16 vCPUs (AMD EPYC).", "Together these used 18 vCPU-minutes."]}}